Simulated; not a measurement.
{"formula": "Cs2P3", "space_group": "Fddd", "property": "band gap", "method": {"name": "HSE06, without phonons or spin–orbit coupling, but for the values that name the coupling", "program": "dft", "known_error": "In our tests on 150 semiconductors to which it gave 1 to 4 eV, HSE06 missed the measured gap by 0.3 eV on average, and was up to about 1 eV too narrow in ionic ones."}, "notes": ["HSE06's band edges were sought on its k-mesh, at points where the ground state's bands lie at or near their edges, and where its own levels pointed to a narrower gap. So a place that symmetry doesn't fix is usually taken from those bands, and is only rough.", "Coordinates of k are in the reciprocal axes of the conventional cell."], "values": {"band_gap_eV": 1.7, "gap_type": "indirect", "valence_top_at": "near k = (0.04, 0.18, 0.64)", "conduction_bottom_at": "near k = (0.64, 0, 0)", "least_direct_gap_eV": 1.81, "least_direct_gap_at": "near k = (0.67, 0, 0)", "band_gap_with_spin_orbit_eV": 1.7}, "structure": {"origin_choice": 2, "cell": {"a": 8.71, "b": 16.038, "c": 20.124}, "sites": [["Cs", "16g", 0.125, 0.125, 0.253], ["Cs", "16g", 0.125, 0.125, 0.4829], ["P", "16f", 0.125, 0.4917, 0.125], ["P", "32h", 0.0898, 0.3079, 0.8767]], "relaxed_in": "r²SCAN+rVV10", "starting_structure": "a calculated one from the Open Quantum Materials Database"}, "ground_state": {"method": "r²SCAN+rVV10", "program": "dft", "energy_above_hull_meV_per_atom": 0, "band_gap_eV": 1.41, "magnetic_order": "none"}, "notes_on_the_results": {"notes": ["Spin–orbit coupling doesn't change the gap in r²SCAN on this structure, and so is taken not to change HSE06's."]}, "run_times": {"this_property": ["HSE06 single point with band energies (20 atoms, 3×3×3 k-mesh, bands at 8 k-points): 38 s on 32 vCPUs (Intel Xeon).", "r²SCAN single point (20 atoms, 3×3×3 k-mesh): 18 s on 4 vCPUs (Intel Xeon).", "r²SCAN single point (20 atoms, 75 k-points): 14 s on 16 vCPUs (Intel Xeon).", "r²SCAN single point with band energies, 3 runs (20 atoms, 3×3×3 k-mesh): from 14 s (bands at 15 k-points) to 31 s (bands at 30 k-points) on 16 vCPUs (Intel Xeon), summing to 63 s.", "r²SCAN+SOC single point with band energies (20 atoms, 3×3×3 k-mesh, with a search for the band edges over many further k-points): 60 s on 16 vCPUs (Intel Xeon).", "Together these used 58 vCPU-minutes.", "Of these, the runs added for a study of the band edges with spin–orbit coupling (methods run: r²SCAN, r²SCAN+SOC) used 38 vCPU-minutes.", "A calculation may also rest on runs that weren't added for it."]}}